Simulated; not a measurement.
{"formula": "Sr4GeBr4", "space_group": "C2/m", "property": "refractive index and optical absorption", "method": {"name": "r²SCAN+rVV10 by independent particles, moved to HSE06's gap, without excitons, local fields, phonons or spin–orbit coupling", "program": "dft", "known_error": "In our tests on 54 crystals with direct gaps over 1.2 eV, it missed the refractive index measured below the gap by 3% on average, while Abbe numbers were about a quarter too high, and absorption near the edge was often only half the measured."}, "notes": ["Coordinates of k are in the reciprocal axes of the conventional cell."], "caution": "The crystal's structure or ground state is in some doubt; see the notes after the results.", "values": {"refractive_index_at_long_wavelengths": 2.35, "electronic_permittivity": 5.52, "refractive_index_at_589_nm": 2.82, "refractive_index_at_589_nm_by_polarisation": {"along b": 2.74, "at 10° from c": 2.78, "nearly perpendicular to the bc plane": 2.97}, "birefringence_at_long_wavelengths": 0.199, "birefringence_at_589_nm": 0.224, "abbe_number": null, "onset_of_direct_absorption_at_1_per_μm_eV": 0.96, "onset_above_band_gap_eV": 0.05, "onset_of_direct_absorption_at_10_per_μm_eV": 2.05, "direct_absorption_at_589_nm_per_μm": 13, "efficiency_of_an_ideal_solar_cell_0.5_μm_thick_by_direct_absorption_percent": 28.1}, "structure": {"cell": {"a": 15.005, "b": 4.543, "c": 10.69, "beta": 118.62}, "sites": [["Sr", "4i", 0.1876, 0, 0.2833], ["Sr", "4i", 0.4159, 0, 0.1043], ["Ge", "2a", 0, 0, 0], ["Br", "4i", 0.2012, 0, 0.8008], ["Br", "4i", 0.3835, 0, 0.5836]], "relaxed_in": "r²SCAN+rVV10", "starting_structure": "a calculated one from the Alexandria database"}, "ground_state": {"method": "r²SCAN+rVV10", "program": "dft", "energy_above_hull_meV_per_atom": 6, "magnetic_order": "none"}, "notes_on_the_results": {"notes": ["Every transition is moved up by 0.29 eV, which makes the least direct gap 0.94 eV, as in HSE06. The band gap in HSE06 is 0.91 eV, and without phonons nothing is absorbed between the two.", "The transition across r²SCAN+rVV10's least direct gap, at the zone-boundary point k = (1, 0, 0), is weak: its Kane energy 2|p|²/m is 0.42 eV, as a mean over polarisations. The first transition at that point whose mean Kane energy is 1 eV or more lies 2.54 eV higher.", "Some polarisation reaches 1 per μm at 0.94 eV, and at 1.55 eV all of them do, a spread of 0.61 eV. The first polarisation lies along b and the last at 20° from c, 90° apart.", "Up to 8 eV, the mean ε₂, smoothed by 0.1 eV, has peaks of 1.4 at 1.2 eV, 4.9 at 2.4 eV, 3.6 at 3.3 eV and 2.5 at 4.8 eV.", "Light of 589 nm lies above the direct gap, so the index there is the real part of a complex one, which we haven't tested and which can change fast with the wavelength. The mean index doesn't rise from 656 nm to 486, where it is 2.65 and 2.25, so it has no Abbe number.", "Sunlight (AM1.5G) offers 52.1 mA/cm² above the band gap of 0.91 eV, of which a film 500 nm thick on a mirror, with no reflection at its front, absorbs 49.3. With only the radiative loss of a perfect absorber with that gap, a film's efficiency would be 28.1%.", "The onsets share the error of HSE06's gap. In our tests on 27 semiconductors to which it gave under 1 eV, HSE06 missed the measured gap by 0.2 eV on average.", "The remaining notes are on the crystal's structure and ground state.", "At its size, the gap in r²SCAN+rVV10 is typically 20 to 40% too narrow, by our tests, and can be under half the real one."]}, "run_times": {"this_property": ["HSE06 single point with band energies (9 atoms, 54 k-points, bands at 5 k-points): 22 s on 16 vCPUs (AMD EPYC).", "r²SCAN+rVV10 single point with independent-particle optics (9 atoms, 108 k-points, 116 bands, k·p interpolation between the k-points): 1.9 min on 4 vCPUs (Intel Xeon).", "r²SCAN+rVV10 single point with independent-particle optics (9 atoms, 108 k-points, 1 k-point for the optics, 36 empty bands): 40 s on 4 vCPUs (Intel Xeon).", "Together these used 16 vCPU-minutes."]}}